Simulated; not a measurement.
{"formula": "Ca2Pd2Ag", "space_group": "C2/c", "property": "orbital make-up of the electronic states", "method": {"name": "r²SCAN, with Löwdin's projections of the states", "program": "our DFT code", "known_error": "In our tests on 61 crystals, our DFT code and VASP agreed within 0.05 eV on a centre and 1 point on a share nine times in ten, but another choice of orbitals often changes a share by 10 to 60% of itself, and typically moves a centre by 0.1 eV, or by 0.3 for an early metal's d and 0.7 for a metal's p."}, "notes": ["Our DFT code projects the states on free atoms' orbitals, made orthogonal by Löwdin's method, and our own script averages over energy, so counts and shares are approximate.", "A shell's centre is the mean energy of the middle 80% of its filled states, over all its element's atoms, and its marks are the means around their 10% and 90% points. Its count includes its share of the bonds, so a formally empty shell has one too.", "Energies are from the Fermi level, and states are counted down to −12 eV. A shell may have gaps between its marks, so its centre is a mean and needn't be a level. Weight in a distant band can pull a mark far out, and the centre too.", "Densities of states are of both spins, and are converged to about 5%, except beside narrow peaks and in dips. Those at the Fermi level are averaged over about 0.1 eV, so beside a steep edge they take in its tail.", "The empty d shell of Ca is projected on for the shares, and not for the counts.", "The d shell of Ca is wide enough to take in part of the neighbours' states, so its weight at the Fermi level can be too high."], "caution": "Some of these results are doubtful; see the notes after them.", "structure": {"cell": {"a": 9.907, "b": 5.558, "c": 8.182, "beta": 105.95}, "sites": [["Ca", "8f", 0.1503, 0.1473, 0.1507], ["Pd", "8f", 0.1313, 0.365, 0.5001], ["Ag", "4e", 0, 0.6808, 0.25]], "relaxed_in": "r²SCAN", "starting_structure": "a calculated one from the Alexandria database"}, "values": {"filled_shells": {"Pd 4d": {"electrons_per_atom": 9.6, "centre_eV": -2.72, "lower_mark_eV": -4.0, "upper_mark_eV": -1.7}, "Ag 4d": {"electrons_per_atom": 9.9, "centre_eV": -4.97, "lower_mark_eV": -5.3, "upper_mark_eV": -3.4}}, "states_at_the_fermi_level_per_eV_per_atom": 0.29, "mean_states_per_eV_per_atom_in_ranges_from_the_fermi_level": {"−1.5 to 0 eV": 0.35, "−0.3 to 0 eV": 0.28, "0 to 0.3 eV": 0.34, "0 to 1.5 eV": 0.46}, "shares_at_the_fermi_level_percent": {"Ca 3d": 31, "Pd 4d": 13, "Ag 4d": 2, "the rest": 53}, "states_at_the_fermi_level_per_eV_per_atom_of_its_element": {"Ca 3d": 0.22, "Pd 4d": 0.095, "Ag 4d": 0.034}}, "ground_state": {"method": "r²SCAN", "program": "our DFT code", "energy_above_hull_meV_per_atom": 13, "magnetic_order": "none"}, "notes_on_the_results": {"notes": ["Within 1.5 eV of the Fermi level the density of states, per eV and atom and averaged over about 0.1 eV, is highest (0.75) at the lower end of that range. Within 1.5 eV of the Fermi level it is lowest (0.27) at −0.10 eV.", "The rest of the states lies in shells that aren't named, such as most elements' outer s, or in no orbital, as between the atoms. At the Fermi level it is so large that the named shells are a poor description. Most metals' empty p shells aren't projected on, so their neighbours' counts and shares take in part of that weight.", "The remaining notes are on the crystal's structure and ground state.", "The crystal lies 13 meV per atom above another structure of this formula, one from the Materials Project in space group Immm."]}, "run_times": {"this_property": ["Our DFT code, r²SCAN single point with density of states, 2 runs (10 atoms, 320 k-points, 1,764-point k-mesh for the density of states): 39 to 51 s each on 16 vCPUs (AMD EPYC).", "Of these, the runs added for the analysis of the shells (methods run: r²SCAN) used 10 vCPU-minutes.", "Of these, the runs added for the analysis of the Fermi level (methods run: r²SCAN) used 14 vCPU-minutes.", "A calculation may also rest on runs that weren't added for it."]}}